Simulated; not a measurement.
{"reaction": "Ir(allyl)(chd) → Ir(allyl) + chd", "what": "Loss of chd from (allyl)(1,3-cyclohexadiene)iridium as a neutral molecule, in the gas", "ligands": {"allyl": "allyl", "chd": "1,3-cyclohexadiene"}, "about": "Each species is calculated as one uncharged molecule in vacuum, in its lowest form found, whatever its form in a real solid, liquid or vapour. Molecules are chosen to fill series, and some have never been made.", "series": ["Loss of chd from Ir(chd)Z as a neutral molecule, in the gas"], "method": {"program": "The DFT code, in Gaussian basis sets, with all electrons and scalar relativity (X2C).", "structures": "Shapes, conformers and spins were searched with the learned potential OrbMol-v2. The lowest few of each spin were then relaxed in PBE0-D3(BJ), which also gave the harmonic vibrations. That used x2c-TZVPPall on C and H, and the energies' basis on other atoms.", "energies": "Single points on those structures, each with a search for lower electronic states, in x2c-TZVPPall (quadruple zeta from K on) with added diffuse functions, and with no counterpoise correction. Open shells are unrestricted, and so is a singlet where that lowers it. Each species has the spin that is lowest in ωB97M-V, which is the main method. ωB97M(2) is a double hybrid. Its second-order term can fail badly for a partly filled d shell, above all in the first row.", "CCSD(T)": "On restricted Hartree–Fock orbitals, in x2c-TZVPPall, plus MP2's change on going to x2c-QZVPPall with added diffuse functions. Hf to Hg instead have cc-pwCVTZ-PP and cc-pwCVQZ-PP, with core potentials. The valence is correlated, with any shells just under it, and the rest is frozen. It isn't extrapolated to a complete basis.", "thermal_terms": "An ideal gas at 1 bar, of rigid rotors with PBE0-D3(BJ)'s unscaled harmonic vibrations. The entropy of modes under about 100 cm⁻¹ is damped by Grimme's formula. Only one conformer counts, so entropies and free energies of floppy molecules are rough. All the methods share these terms, and the spin–orbit shift.", "charges_and_bond_orders": "Intrinsic charges and spin populations come from the DFT code's own form of intrinsic atomic orbitals, and bond orders are Wiberg–Mayer indices in similar orbitals.", "spin_orbit_coupling": "Its shift is that of self-consistent two-component PBE0, in a triple-zeta basis with spin–orbit core potentials on heavy atoms. A light degenerate radical has its first-order lowering instead, and a free F, Cl or Br atom has its hydride's shift plus that lowering (an atom's from the DFT code's built-in PBE atom)."}, "check_against_measurements": "This reaction counts as unchecked, as the check had too few cases like it. On 25 measured binding enthalpies of neutral ligands (mostly CO on transition metals, and amines and ethers on group 13), ωB97M-V is off by a mean of 13 kJ/mol (12%), and misses the marks that were set beforehand.", "check_of_the_search": "Of 139 random reactions that were searched again, with 2.5 times the effort and other random starts, 0 of 263 species and 2 of 32 saddles came out over 4 kJ/mol lower. The largest fall in a barrier was 41 kJ/mol (13%). The reaction enthalpies moved by a mean of 0.1 kJ/mol (0.04%). That leaves out 1 whose repeat hadn't ended.", "products_less_reactants": {"enthalpy_at_298_K_kJ_per_mol": {"ωB97M-V": 317.8, "PBE0-D3(BJ)": 325.5, "r²SCAN-D4": 327.3, "ωB97M(2)": 344.3, "CCSD(T)": 313.6}, "agreement": "The 5 values agree on its sign. They span 31 kJ/mol, or 10% of ωB97M-V's.", "its_parts_kJ_per_mol": {"ωB97M-V electronic energy": 323.4, "spin–orbit shift": -0.6, "PBE0-D3(BJ) zero-point energy": -5.6, "heating to 298 K": 0.6}, "PBE0-D3(BJ)_entropy_at_298_K_J_per_mol_K": 187, "ωB97M-V_Gibbs_energy_at_1_bar_kJ_per_mol": {"298 K": 262, "500 K": 223, "700 K": 184}, "D3(BJ)_dispersion's_part_of_PBE0's_value_kJ_per_mol": 19.3}, "the_broken_bond_in_PBE0-D3(BJ)": {"ligand": "chd", "binds": "by 4 of its 4 possible donor atoms", "distances_Å": {"Ir–C": [2.102, 2.105, 2.14, 2.165]}, "sum_of_those_bonds'_orders": 1.89, "ligand's_intrinsic_charge_e": -0.23, "ligand's_Bader_charge_e": -0.16, "electronic_energy_to_part_the_unrelaxed_fragments_kJ_per_mol": 521, "their_relaxation_afterwards_kJ_per_mol": {"the rest": -49, "the ligand": -140}}, "ceilings_on_the_rate": {"method": "A rough ceiling, as no path was searched: the equilibrium constant, times the rate at which the two products would rejoin if every collision of hard spheres 5 Å across did so, and at most kT/h. A barrier to rejoining, a change of spin or the need to line up makes the real rate lower, perhaps by powers of ten. It's the forward rate alone, in the high-pressure limit, so a small molecule at a reactor's pressure can be far slower, and a surface far faster. The rates aren't checked against measurements, and an error of 10 kJ/mol changes one 8-fold at 300 °C. The methods share their entropies, whose error can be tenfold too, and isn't in the spread.", "200 °C": {"log10_of_the_rate_per_s": {"ωB97M-V": -15.5, "PBE0-D3(BJ)": -16.3, "r²SCAN-D4": -16.5, "ωB97M(2)": -18.4, "CCSD(T)": -15.0}, "spread_across_methods_in_powers_of_ten": 3.4, "in_ωB97M-V": {"set_by": "the products' parting", "ΔH_kJ_per_mol": 315, "log10_of_the_prefactor_of_exp(−ΔH/RT)_per_s": 19.3}}, "300 °C": {"log10_of_the_rate_per_s": {"ωB97M-V": -9.4, "PBE0-D3(BJ)": -10.1, "r²SCAN-D4": -10.2, "ωB97M(2)": -11.8, "CCSD(T)": -9.0}, "spread_across_methods_in_powers_of_ten": 2.8, "in_ωB97M-V": {"set_by": "the products' parting", "ΔH_kJ_per_mol": 314, "log10_of_the_prefactor_of_exp(−ΔH/RT)_per_s": 19.2}}, "400 °C": {"log10_of_the_rate_per_s": {"ωB97M-V": -5.1, "PBE0-D3(BJ)": -5.7, "r²SCAN-D4": -5.8, "ωB97M(2)": -7.1, "CCSD(T)": -4.8}, "spread_across_methods_in_powers_of_ten": 2.4, "in_ωB97M-V": {"set_by": "the products' parting", "ΔH_kJ_per_mol": 312, "log10_of_the_prefactor_of_exp(−ΔH/RT)_per_s": 19.1}}}, "species": [{"species": "Ir(allyl)(chd)", "name": "(allyl)(1,3-cyclohexadiene)iridium", "formula": "C9H13Ir", "spin": "singlet", "spins_tried": ["singlet", "triplet"], "starts_relaxed": {"by the learned potential": 54, "by DFT, until clearly higher": 4}, "in_PBE0-D3(BJ)": {"bonds_to_the_centre": [{"ligand": "allyl", "count": 1, "binds": "by 3 of its 3 possible donor atoms", "distances_Å": {"Ir–C": [2.14, 2.14, 2.175]}, "sum_of_those_bonds'_orders": 1.24, "ligand's_intrinsic_charge_e": -0.33}, {"ligand": "chd", "count": 1, "binds": "by 4 of its 4 possible donor atoms", "distances_Å": {"Ir–C": [2.102, 2.105, 2.14, 2.165]}, "sum_of_those_bonds'_orders": 1.89, "ligand's_intrinsic_charge_e": -0.23}], "angles_degrees": {"allyl–Ir–chd": [166]}, "centre's_charge_e": {"intrinsic": 0.55, "Bader": 0.43}, "dipole_moment_D": 0.39, "highest_filled_level_eV": -5.75, "orbital_gap_eV": 4.4, "zero_point_energy_kJ_per_mol": 512.3, "entropy_at_298_K_J_per_mol_K": 414, "strongest_harmonic_infrared_bands_[cm⁻¹,km/mol]": [[515, 26], [3033, 83], [3094, 28], [3163, 40], [3214, 39]], "atoms_Å": "Ir 0.000 0.000 0.000; C 1.164 -1.758 -0.365; C -0.154 -2.015 -0.804; C -1.221 -1.756 0.085; H 1.425 -1.999 0.667; H 1.983 -1.804 -1.071; H -0.354 -2.120 -1.866; H -2.239 -1.796 -0.282; H -1.098 -2.007 1.139; C -1.058 2.033 -1.883; C 0.464 2.065 -2.088; C 1.196 1.587 -0.860; C 0.755 1.915 0.440; C -0.675 1.886 0.636; C -1.419 1.518 -0.512; H -1.488 3.033 -2.011; H -1.533 1.399 -2.633; H 0.750 1.438 -2.935; H 0.800 3.080 -2.331; H 2.261 1.419 -0.985; H 1.433 2.034 1.276; H -1.115 2.003 1.618; H -2.472 1.303 -0.358"}}, {"species": "Ir(allyl)", "name": "(allyl)iridium", "formula": "C3H5Ir", "spin": "singlet", "spins_tried": ["singlet", "triplet", "quintet"], "starts_relaxed": {"by the learned potential": 38, "by DFT, until clearly higher": 3}, "in_PBE0-D3(BJ)": {"bonds_to_the_centre": [{"ligand": "allyl", "count": 1, "binds": "by 3 of its 3 possible donor atoms", "distances_Å": {"Ir–C": [2.0, 2.019, 2.019]}, "sum_of_those_bonds'_orders": 2.37, "ligand's_intrinsic_charge_e": -0.12}], "centre's_charge_e": {"intrinsic": 0.12, "Bader": 0.1}, "dipole_moment_D": 0.89, "highest_filled_level_eV": -5.27, "orbital_gap_eV": 3.32, "zero_point_energy_kJ_per_mol": 184.6, "entropy_at_298_K_J_per_mol_K": 299, "strongest_harmonic_infrared_bands_[cm⁻¹,km/mol]": [[516, 17], [816, 15], [999, 43], [3082, 41], [3169, 12]], "atoms_Å": "Ir 0.000 0.000 0.000; C -0.929 1.290 -1.245; C 0.474 1.598 -1.105; C 1.335 0.486 -1.434; H -1.304 0.820 -2.153; H -1.633 1.985 -0.791; H 0.837 2.509 -0.641; H 2.377 0.564 -1.129; H 1.190 -0.070 -2.359"}}, {"species": "chd", "name": "1,3-cyclohexadiene", "formula": "C6H8", "smiles": "C1=CCCC=C1", "spin": "singlet"}], "run_times": ["search over shapes, conformers and spins, with the learned potential OrbMol-v2, 3 runs (9 to 23 atoms): 26 to 229 s each on 4 vCPUs (AMD EPYC).", "PBE0-D3(BJ) relaxations and vibrations, in the DFT code (23 atoms): 463 s on 16 vCPUs (AMD EPYC).", "single points in four functionals, with PBE0's charges and bond orders, in the DFT code (23 atoms): 221 s on 16 vCPUs (AMD EPYC).", "PBE0-D3(BJ) relaxations and vibrations, in the DFT code, 2 runs (9 to 14 atoms): 26 to 252 s each on 4 vCPUs (AMD EPYC).", "single points in four functionals, with PBE0's charges and bond orders, in the DFT code, 2 runs (9 to 14 atoms): 58 to 386 s each on 4 vCPUs (AMD EPYC).", "PBE0 single points without and with spin–orbit coupling, in the DFT code (23 atoms): 21 s on 8 vCPUs (AMD EPYC).", "CCSD(T) in a triple-zeta basis, and MP2 in a quadruple-zeta one, in the DFT code (23 atoms): 39 s on one H200.", "PBE0 single points without and with spin–orbit coupling, in the DFT code, 2 runs (9 to 14 atoms): 6 to 12 s each on 4 vCPUs (AMD EPYC).", "CCSD(T) in a triple-zeta basis, and MP2 in a quadruple-zeta one, in the DFT code, 2 runs (9 to 14 atoms): 29 to 39 s each on 16 vCPUs (AMD EPYC).", "PBE0-D3(BJ) single points of the two unrelaxed fragments, in the DFT code (9 atoms): 50 s on 8 vCPUs (Intel Xeon)."]}